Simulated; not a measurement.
{"formula": "Hf5Fe4Ir", "space_group": "P4/mmm", "property": "orbital make-up of the electronic states", "method": {"name": "r²SCAN, with Löwdin's projections of the states", "program": "our DFT code", "known_error": "In our tests on 61 crystals, our DFT code and VASP agreed within 0.05 eV on a centre and 1 point on a share nine times in ten, but another choice of orbitals often changes a share by 10 to 60% of itself, and typically moves a centre by 0.1 eV, or by 0.3 for an early metal's d and 0.7 for a metal's p."}, "notes": ["Our DFT code projects the states on free atoms' orbitals, made orthogonal by Löwdin's method, and our own script averages over energy, so counts and shares are approximate.", "A shell's centre is the mean energy of the middle 80% of its filled states, over all its element's atoms, and its marks are the means around their 10% and 90% points. Its count includes its share of the bonds, so a formally empty shell has one too.", "Energies are from the Fermi level, and states are counted down to −12 eV, or −17 for Hf 5d. A shell may have gaps between its marks, so its centre is a mean and needn't be a level. Weight in a distant band can pull a mark far out, and the centre too.", "Densities of states are of both spins, and are converged to about 5%, except beside narrow peaks and in dips. Those at the Fermi level are averaged over about 0.1 eV, so beside a steep edge they take in its tail.", "The rest of the states lies in shells that aren't named, such as most elements' outer s, or in no orbital, as between the atoms. Most metals' empty p shells aren't projected on, so their neighbours' counts and shares take in part of that weight.", "These states are calculated without spin–orbit coupling, which would split Hf 5d and Ir 5d.", "The remaining notes are on the crystal's structure and ground state.", "r²SCAN puts the magnetic metals Cr, Fe and Co too low in energy beside many of their compounds, so one that has been made can seem unstable, most of all where that element is among its competing phases.", "r²SCAN can give a metal moments that are too large, or that the real one lacks, and can choose the wrong order."], "caution": "The crystal's structure or ground state is in some doubt; see the notes after the results.", "structure": {"cell": {"a": 3.154, "c": 15.979}, "sites": [["Hf", "1a", 0, 0, 0], ["Hf", "2g", 0, 0, 0.1961], ["Hf", "2g", 0, 0, 0.3924], ["Fe", "2h", 0.5, 0.5, 0.0989], ["Fe", "2h", 0.5, 0.5, 0.2983], ["Ir", "1d", 0.5, 0.5, 0.5]], "relaxed_in": "r²SCAN", "starting_structure": "a calculated one from the Alexandria database"}, "values": {"filled_shells": {"Hf 5d": {"electrons_per_atom": 3.1, "centre_eV": -2.56, "lower_mark_eV": -4.7, "upper_mark_eV": -1.0}, "Fe 3d": {"electrons_per_atom": 6.9, "centre_eV": -1.66, "lower_mark_eV": -3.1, "upper_mark_eV": -0.7}, "Ir 5d": {"electrons_per_atom": 7.9, "centre_eV": -3.75, "lower_mark_eV": -5.3, "upper_mark_eV": -1.9}}, "states_at_the_fermi_level_per_eV_per_atom": 0.34, "mean_states_per_eV_per_atom_in_ranges_from_the_fermi_level": {"−1.5 to 0 eV": 1.28, "−0.3 to 0 eV": 0.35, "0 to 0.3 eV": 0.43, "0 to 1.5 eV": 0.7}, "shares_at_the_fermi_level_percent": {"Hf 5d": 37, "Fe 3d": 35, "Ir 5d": 9, "the rest": 20}, "states_at_the_fermi_level_per_eV_per_atom_of_its_element": {"Hf 5d": 0.25, "Fe 3d": 0.3, "Ir 5d": 0.3}}, "ground_state": {"method": "r²SCAN", "program": "our DFT code", "energy_above_hull_meV_per_atom": 77, "magnetic_order": "antiferromagnetic"}, "notes_on_the_results": {"notes": ["Within 1.5 eV of the Fermi level the density of states, per eV and atom and averaged over about 0.1 eV, is highest (2.32) at −1.35 eV. It stays above half of that from −2.28 to −0.68 eV, which reaches beyond those 1.5 eV. Within 1.5 eV of the Fermi level it is lowest (0.34) at the Fermi level.", "The remaining notes are on the crystal's structure and ground state.", "In its magnetic order, a distortion strains the crystal by up to 0.8%, which is averaged out in the structure that is given."]}, "run_times": {"this_property": ["Our DFT code, r²SCAN single point with density of states, 2 runs (20 atoms, 1,155-point k-mesh for the density of states, spin-polarised): 4.8 min (198 k-points) and 8.5 min (612 k-points) on 16 vCPUs (Intel Xeon)."]}}